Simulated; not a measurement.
{"formula": "BaCa(HPO4)2", "space_group": "P2_1/c", "property": "refractive index and optical absorption", "method": {"name": "r²SCAN by independent particles, moved to HSE06's gap, without excitons, local fields, phonons or spin–orbit coupling", "program": "dft", "known_error": "In our tests on 54 crystals with direct gaps over 1.2 eV, it missed the refractive index measured below the gap by 3% on average, while Abbe numbers were about a quarter too high, and absorption near the edge was often only half the measured."}, "notes": ["The onsets share the error of HSE06's gap. In our tests on 19 crystals other than halides to which it gave over 6 eV, HSE06 missed the measured gap, mostly an edge of absorption, by 0.65 eV on average, and was usually too narrow.", "The remaining notes are on the crystal's structure and ground state.", "The gap in r²SCAN is typically 20 to 30% too narrow, by our tests."], "values": {"refractive_index_at_long_wavelengths": 1.64, "electronic_permittivity": 2.7, "refractive_index_at_589_nm": 1.65, "refractive_index_at_589_nm_by_polarisation": {"nearly perpendicular to the bc plane": 1.64, "at 3° from c": 1.66, "along b": 1.66}, "birefringence_at_long_wavelengths": 0.02, "birefringence_at_589_nm": 0.02, "abbe_number": 77, "onset_of_direct_absorption_at_1_per_μm_eV": 8.16, "onset_above_band_gap_eV": 0.85, "onset_of_direct_absorption_at_10_per_μm_eV": 8.5, "direct_absorption_at_589_nm_per_μm": 0, "efficiency_of_an_ideal_solar_cell_0.5_μm_thick_by_direct_absorption_percent": 0.0}, "structure": {"cell": {"a": 9.855, "b": 7.931, "c": 9.538, "beta": 115.64}, "sites": [["Ba", "4e", 0.2251, 0.1435, 0.0528], ["Ca", "4e", 0.2755, 0.6414, 0.2117], ["H", "4e", 0.0496, 0.6644, 0.3407], ["H", "4e", 0.4912, -0.0275, 0.3745], ["P", "4e", 0.0729, 0.5655, 0.836], ["P", "4e", 0.4988, 0.7395, 0.5751], ["O", "4e", 0.0264, 0.7345, 0.8951], ["O", "4e", 0.0766, 0.5287, 0.2561], ["O", "4e", 0.1412, 0.6095, 0.7245], ["O", "4e", 0.1779, 0.0284, 0.481], ["O", "4e", 0.3509, 0.6627, 0.557], ["O", "4e", 0.3611, 0.1377, 0.8271], ["O", "4e", 0.4859, 0.0892, 0.3283], ["O", "4e", 0.4941, 0.7159, 0.9167]], "relaxed_in": "r²SCAN", "starting_structure": "a measured one from the Crystallography Open Database"}, "ground_state": {"method": "r²SCAN", "program": "dft", "energy_above_hull_meV_per_atom": 0, "magnetic_order": "none"}, "notes_on_the_results": {"notes": ["Every transition is moved up by 1.11 eV, which makes the least direct gap 7.32 eV, as in HSE06. That is also its band gap.", "The transition across r²SCAN's least direct gap, at Γ, is forbidden or nearly so: its Kane energy 2|p|²/m is under 0.01 eV. The first transition at that point whose mean Kane energy is 1 eV or more lies 1.25 eV higher.", "Direct absorption that is under 1 per μm, but can still matter in a thick piece, begins at the least direct gap of 7.32 eV.", "Some polarisation reaches 1 per μm at 8.09 eV, and at 8.25 eV all of them do, a spread of 0.17 eV. The first polarisation lies nearly perpendicular to the bc plane and the last along b, 90° apart.", "Up to 14 eV, the mean ε₂, smoothed by 0.1 eV, has a peak of 3.6 at 10.8 eV."]}, "run_times": {"this_property": ["HSE06 single point with band energies (56 atoms, 8 k-points, bands at 4 k-points): 24 s on 32 vCPUs (AMD EPYC).", "r²SCAN single point with independent-particle optics (56 atoms, 30 k-points, 361 bands, k·p interpolation between the k-points): 91 s on 16 vCPUs (AMD EPYC).", "r²SCAN single point with independent-particle optics (56 atoms, 30 k-points, 1 k-point for the optics, 146 empty bands): 35 s on 16 vCPUs (AMD EPYC).", "Together these used 46 vCPU-minutes."]}}